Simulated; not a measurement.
{"material": "LaRh₃ on GaAs(001)", "family": "metallic compounds on III–V and II–VI semiconductors", "design": {"semiconductor": "GaAs", "face": "(001)", "contact": "LaRh3"}, "name": "LaRh₃ on GaAs(001)", "semiconductor": "GaAs", "semiconductor_face": "(001)", "contact": "LaRh3", "contact_structure": "relaxed from COD 1539391", "contact_space_group": "R-3m", "spin": "none, so any magnetic order is left out", "terminating_element": null, "segregated_element": null, "method": "Periodic cells of alternating semiconductor and contact, each with two interfaces and its own orientation of the contact, which takes the strain. The learned potential PET-MAD chose each cell's endings and arrangement. Our DFT code then relaxed all but the semiconductor's middle in r²SCAN (PAW, 480 eV). A barrier joins r²SCAN's Fermi level to the bulk's HSE06 band edges through the electrostatic potential in that middle, with spin–orbit coupling in the valence edge. It and the interface energy are means of the cell's two interfaces. The interface energy is against the bulk semiconductor and the strained contact, whose strain energy is the learned potential's, at the chemical potentials given, which are in the middle of any range that is left free, and against the pure element for any added atoms. That with no reservoir has each cell at the potentials that favour it least, of those that the two crystals allow. A relaxation has settled once its forces are under 0.12 eV/Å and the next step promises under 0.03 eV, or once they are under 0.35 eV/Å and two steps have gained under 0.03 eV.", "check_against_measurements": {"summary": "This method failed its comparison with measurements on such contacts. Against 47 published barriers of cleanly laid contacts on III–V crystals, nearly all pure metals and two on an antimony-covered face, it was 0.30 eV off (root mean square), and 0.19 eV too low on average. The difference between two contacts on one crystal was 0.22 eV off, which is worse than the 0.17 eV of predicting none, though the difference between two semiconductors under one metal did beat that. These compounds, the ordered alloys and interface energies are unchecked. So these values are this method's, and aren't known to be a real contact's.", "properties": {}}, "notes": ["arsenic's chemical potential is against its layers as r²SCAN relaxed them, which lie much further apart than in grey arsenic", "every interface is clean and at 0 K; the search lets the outer 3 to 4 Å of each crystal mix, which for a reactive metal can take up most or all of the contact, as that may be only 11 Å thick", "the search is short and can miss the lowest arrangement, and the barriers have no image lowering or band bending", "the k-mesh is shifted to leave out the zone's centre, so states at a band's very edge aren't sampled; a negative barrier means that the Fermi level lies in the band, and its size is rough", "VASP supplied the band edges' small steps from the k-mesh to the true extrema, and the spin–orbit shift"], "caution": "Some of these results are doubtful; see the notes after them.", "electron_barrier_eV": 0.6, "hole_barrier_eV": 0.63, "hse06_band_gap_eV": 1.23, "interface_energy_J_per_m2": -0.51, "interface_energy_with_no_reservoir_J_per_m2": 0.39, "values_are": "means over the cells", "cells_without_a_result": 0, "barrier_standard_error_eV": 0.15, "barrier_standard_error_is": "from these cells' scatter", "chemical_potentials_against_the_elements_eV": {"Ga": -0.45, "As": -0.45, "La": -1.1, "Rh": -0.37}, "cells": [{"contact_face": "(0001)", "contact_strains_percent": [6.6, 2.6], "area_angstrom2": 80.4, "formula": "As45Ga40La18Rh36", "electron_barrier_eV": 0.45, "hole_barrier_eV": 0.77, "interface_energy_J_per_m2": -0.58, "rough_electron_barriers_at_the_semiconductors_upper_and_lower_faces_from_the_field_in_its_middle_eV": [0.53, 0.37], "k_mesh": [6, 2, 1], "largest_force_eV_per_angstrom": 0.093, "relaxation_settled": true, "thickest_mixed_layer_angstrom": 4.4, "contact_atoms": 54, "contact_atoms_over_3.6_angstrom_from_the_semiconductors": 23, "structure_from_the_learned_potential": {"lattice_angstrom": [[4.01, 4.01, 0.0], [-12.029, 8.019, 0.0], [3.731, -4.694, 36.909]], "species": ["Rh", "Rh", "Rh", "Rh", "Rh", "Rh", "Rh", "Rh", "Rh", "La", "La", "La", "As", "As", "Rh", "Rh", "La", "La", "Ga", "As", "As", "Rh", "As", "La", "Ga", "Ga", "Ga", "Ga", "La", "As", "As", "As", "As", "As", "Ga", "Ga", "Ga", "Ga", "Ga", "As", "As", "As", "As", "As", "Ga", "Ga", "Ga", "Ga", "Ga", "As", "As", "As", "As", "As", "Ga", "Ga", "Ga", "Ga", "Ga", "As", "As", "As", "As", "As", "Ga", "Ga", "Ga", "Ga", "Ga", "As", "As", "As", "As", "As", "Ga", "Ga", "Ga", "Ga", "Ga", "As", "As", "As", "As", "As", "Ga", "Ga", "Ga", "Ga", "Ga", "As", "As", "As", "As", "As", "La", "Ga", "Ga", "Ga", "Rh", "As", "As", "Ga", "Ga", "La", "Rh", "Rh", "Rh", "As", "Rh", "Rh", "As", "As", "La", "La", "La", "Rh", "Rh", "Rh", "La", "La", "Rh", "Rh", "Rh", "Rh", "Rh", "Rh", "Rh", "Rh", "Rh", "La", "Rh", "Rh", "Rh", "Rh", "Rh", "Rh", "La", "La", "La"], "cartesian_positions_angstrom": [[-5.51, 6.491, -15.963], [-0.245, 5.107, -15.928], [-10.995, 7.671, -15.497], [-2.3, 3.127, -15.788], [-8.938, 9.883, -15.73], [-2.896, 5.74, -15.835], [2.343, 4.423, -15.778], [-3.572, 8.466, -15.489], [-8.193, 7.201, -15.508], [0.216, 2.36, -14.78], [-5.019, 3.619, -14.346], [-5.856, 9.291, -13.773], [-9.475, 8.461, -13.739], [-6.672, 6.162, -13.813], [-4.194, 6.467, -13.623], [1.087, 5.534, -13.629], [-1.803, 4.508, -12.886], [2.838, 3.577, -12.747], [-7.751, 7.536, -11.897], [-3.096, 7.54, -11.781], [0.286, 2.018, -11.496], [-10.138, 7.917, -11.382], [-3.689, 2.446, -11.468], [-5.07, 5.597, -10.867], [-7.306, 9.854, -10.819], [-1.787, 6.19, -10.013], [-1.737, 2.087, -9.993], [-9.675, 10.077, -9.895], [-8.328, 5.808, -9.466], [-6.159, 7.814, -8.653], [-10.122, 8.043, -8.623], [-1.945, 4.1, -8.606], [2.026, 4.095, -8.572], [-6.003, 3.996, -8.404], [-8.091, 8.085, -7.119], [0.023, 4.063, -7.122], [3.974, 4.063, -7.116], [-3.951, 3.991, -7.093], [-4.1, 7.86, -7.038], [0.004, 2.042, -5.692], [-8.051, 5.996, -5.732], [-8.019, 10.059, -5.693], [0.022, 6.02, -5.67], [-4.011, 5.938, -5.626], [-6.015, 10.024, -4.253], [-2.005, 6.015, -4.253], [-6.015, 6.015, -4.253], [2.005, 2.005, -4.253], [-2.005, 2.005, -4.253], [-10.024, 8.019, -2.835], [-6.015, 4.01, -2.835], [-6.015, 8.019, -2.835], [2.005, 4.01, -2.835], [-2.005, 4.01, -2.835], [-4.01, 8.019, -1.418], [0.0, 4.01, -1.418], [-4.01, 4.01, -1.418], [-8.019, 8.019, -1.418], [0.0, 0.0, -1.418], [-8.019, 6.015, 0.0], [0.0, 6.015, 0.0], [-4.01, 6.015, 0.0], [-8.019, 10.024, 0.0], [0.0, 2.005, 0.0], [-2.005, 6.015, 1.418], [2.005, 2.005, 1.418], [-2.005, 2.005, 1.418], [-6.015, 6.015, 1.418], [-6.015, 10.024, 1.418], [-2.005, 8.019, 2.835], [2.005, 4.01, 2.835], [-2.005, 4.01, 2.835], [-6.015, 8.019, 2.835], [-10.024, 8.019, 2.835], [0.0, 4.01, 4.253], [-8.019, 8.019, 4.253], [0.0, 0.0, 4.253], [-4.01, 4.01, 4.253], [-4.01, 8.019, 4.253], [0.036, 6.023, 5.625], [-8.004, 10.037, 5.692], [0.049, 2.006, 5.661], [-4.045, 6.021, 5.743], [-8.089, 5.984, 5.671], [-6.175, 6.004, 7.128], [-1.964, 2.05, 7.013], [-1.912, 6.046, 7.049], [-6.035, 9.997, 7.17], [-9.997, 9.992, 7.117], [1.934, 4.102, 8.462], [-9.816, 7.99, 8.564], [-6.277, 7.999, 8.655], [-2.016, 4.015, 8.472], [-2.036, 7.967, 8.573], [-4.056, 6.014, 9.59], [-11.983, 8.166, 9.581], [-0.046, 4.386, 9.934], [-7.685, 5.849, 11.298], [-8.161, 8.025, 10.401], [0.452, 2.107, 10.947], [-7.888, 10.287, 11.158], [-5.821, 7.954, 11.192], [-1.642, 7.518, 11.169], [-2.42, 2.943, 11.348], [-0.654, 5.318, 12.165], [-5.478, 5.66, 12.371], [-3.792, 7.793, 12.477], [-9.638, 7.508, 12.411], [-0.104, 0.319, 12.52], [-9.795, 9.979, 12.562], [-3.037, 5.456, 13.059], [1.512, 4.396, 13.011], [-6.926, 8.991, 13.938], [-1.193, 7.583, 14.405], [-0.341, 2.418, 14.499], [-10.009, 8.108, 14.708], [0.754, 5.578, 14.952], [-4.514, 6.622, 14.842], [2.955, 3.131, 15.613], [-7.707, 5.762, 15.23], [-5.781, 7.876, 16.77], [-0.398, 6.64, 17.257], [0.877, 1.189, 16.975], [-3.098, 7.418, 16.964], [-1.811, 1.855, 17.252], [-8.437, 8.478, 16.85], [-5.136, 5.23, 17.206], [0.297, 3.875, 16.949], [-6.427, 10.49, 16.771], [-2.402, 4.707, 16.136], [-4.506, 6.906, 19.132], [0.426, 5.142, 19.2], [-10.09, 7.904, 18.978], [-1.869, 7.534, 19.225], [-0.052, 2.535, 19.1], [-6.832, 9.0, 18.943], [-2.696, 4.383, 19.566], [2.966, 3.178, 19.066], [-7.699, 6.035, 18.742]]}, "structure_relaxed_in_r2scan": {"lattice_angstrom": [[4.01, 4.01, 0.0], [-12.029, 8.019, 0.0], [3.756, -4.705, 36.948]], "species": ["Rh", "Rh", "Rh", "Rh", "Rh", "Rh", "Rh", "Rh", "Rh", "La", "La", "La", "As", "As", "Rh", "Rh", "La", "La", "Ga", "As", "As", "Rh", "As", "La", "Ga", "Ga", "Ga", "Ga", "La", "As", "As", "As", "As", "As", "Ga", "Ga", "Ga", "Ga", "Ga", "As", "As", "As", "As", "As", "Ga", "Ga", "Ga", "Ga", "Ga", "As", "As", "As", "As", "As", "Ga", "Ga", "Ga", "Ga", "Ga", "As", "As", "As", "As", "As", "Ga", "Ga", "Ga", "Ga", "Ga", "As", "As", "As", "As", "As", "Ga", "Ga", "Ga", "Ga", "Ga", "As", "As", "As", "As", "As", "Ga", "Ga", "Ga", "Ga", "Ga", "As", "As", "As", "As", "As", "La", "Ga", "Ga", "Ga", "Rh", "As", "As", "Ga", "Ga", "La", "Rh", "Rh", "Rh", "As", "Rh", "Rh", "As", "As", "La", "La", "La", "Rh", "Rh", "Rh", "La", "La", "Rh", "Rh", "Rh", "Rh", "Rh", "Rh", "Rh", "Rh", "Rh", "La", "Rh", "Rh", "Rh", "Rh", "Rh", "Rh", "La", "La", "La"], "cartesian_positions_angstrom": [[-5.49, 6.45, -16.095], [-0.214, 5.13, -16.029], [-10.979, 7.747, -15.466], [-2.314, 3.153, -15.664], [-8.892, 9.93, -15.778], [-2.844, 5.782, -15.907], [2.42, 4.478, -15.751], [-3.583, 8.444, -15.522], [-8.187, 7.236, -15.523], [0.258, 2.428, -14.633], [-5.014, 3.567, -14.345], [-5.911, 9.339, -13.835], [-9.412, 8.523, -13.736], [-6.65, 6.132, -13.96], [-4.206, 6.457, -13.741], [1.008, 5.483, -13.62], [-1.852, 4.443, -12.85], [2.783, 3.684, -12.719], [-7.719, 7.454, -11.965], [-3.115, 7.438, -11.815], [0.256, 2.037, -11.432], [-10.118, 7.852, -11.362], [-3.717, 2.436, -11.417], [-5.237, 5.659, -10.96], [-7.333, 9.779, -10.865], [-1.79, 6.155, -9.98], [-1.758, 2.101, -9.948], [-9.728, 10.067, -9.885], [-8.368, 5.828, -9.527], [-6.158, 7.815, -8.625], [-10.099, 8.041, -8.572], [-1.957, 4.095, -8.549], [2.035, 4.094, -8.539], [-6.018, 4.012, -8.427], [-8.07, 8.081, -7.082], [0.027, 4.058, -7.106], [3.996, 4.064, -7.095], [-3.984, 3.99, -7.094], [-4.103, 7.864, -7.037], [0.006, 2.045, -5.674], [-8.044, 5.988, -5.715], [-8.021, 10.063, -5.67], [0.018, 6.022, -5.66], [-4.011, 5.939, -5.623], [-6.015, 10.024, -4.253], [-2.005, 6.015, -4.253], [-6.015, 6.015, -4.253], [2.005, 2.005, -4.253], [-2.005, 2.005, -4.253], [-10.024, 8.019, -2.835], [-6.015, 4.01, -2.835], [-6.015, 8.019, -2.835], [2.005, 4.01, -2.835], [-2.005, 4.01, -2.835], [-4.01, 8.019, -1.418], [0.0, 4.01, -1.418], [-4.01, 4.01, -1.418], [-8.019, 8.019, -1.418], [0.0, 0.0, -1.418], [-8.019, 6.015, 0.0], [0.0, 6.015, 0.0], [-4.01, 6.015, 0.0], [-8.019, 10.024, 0.0], [0.0, 2.005, 0.0], [-2.005, 6.015, 1.418], [2.005, 2.005, 1.418], [-2.005, 2.005, 1.418], [-6.015, 6.015, 1.418], [-6.015, 10.024, 1.418], [-2.005, 8.019, 2.835], [2.005, 4.01, 2.835], [-2.005, 4.01, 2.835], [-6.015, 8.019, 2.835], [-10.024, 8.019, 2.835], [0.0, 4.01, 4.253], [-8.019, 8.019, 4.253], [0.0, 0.0, 4.253], [-4.01, 4.01, 4.253], [-4.01, 8.019, 4.253], [0.033, 6.013, 5.628], [-8.023, 10.034, 5.672], [0.033, 2.001, 5.65], [-4.058, 6.018, 5.724], [-8.103, 5.99, 5.646], [-6.197, 5.989, 7.112], [-1.967, 2.044, 7.03], [-1.933, 6.024, 7.039], [-6.05, 9.978, 7.135], [-10.013, 9.976, 7.104], [1.966, 4.063, 8.45], [-9.846, 7.962, 8.507], [-6.284, 8.012, 8.628], [-2.039, 4.001, 8.488], [-2.08, 7.942, 8.549], [-4.132, 6.0, 9.597], [-11.968, 8.113, 9.638], [-0.034, 4.419, 9.885], [-7.759, 6.055, 11.513], [-8.174, 8.141, 10.297], [0.511, 2.154, 10.884], [-7.733, 10.291, 11.318], [-5.847, 8.059, 11.177], [-1.695, 7.502, 11.133], [-2.384, 3.07, 11.483], [-0.597, 5.362, 12.122], [-5.424, 5.671, 12.23], [-3.822, 7.897, 12.463], [-9.657, 7.623, 12.443], [-0.173, 0.463, 12.457], [-9.773, 10.057, 12.564], [-3.103, 5.568, 13.019], [1.511, 4.41, 12.993], [-6.803, 8.976, 14.036], [-1.252, 7.627, 14.398], [-0.29, 2.353, 14.583], [-9.88, 8.128, 14.752], [0.725, 5.55, 14.92], [-4.556, 6.649, 14.862], [2.998, 3.11, 15.627], [-7.66, 5.826, 15.376], [-5.742, 7.834, 16.9], [-0.407, 6.576, 17.193], [0.988, 1.148, 17.009], [-3.059, 7.376, 16.963], [-1.783, 1.844, 17.274], [-8.363, 8.462, 17.011], [-5.073, 5.217, 17.272], [0.324, 3.845, 16.914], [-6.376, 10.487, 16.783], [-2.433, 4.655, 16.004], [-4.453, 6.942, 19.172], [0.374, 5.12, 19.164], [-10.147, 7.729, 19.049], [-1.837, 7.498, 19.236], [-0.017, 2.531, 19.08], [-6.716, 9.117, 18.999], [-2.655, 4.433, 19.503], [2.945, 3.127, 19.084], [-7.627, 5.986, 18.907]]}}, {"contact_face": "(10-11)", "contact_strains_percent": [6.6, -5.4], "area_angstrom2": 48.2, "formula": "As25Ga22La13Rh28", "electron_barrier_eV": 0.74, "hole_barrier_eV": 0.48, "interface_energy_J_per_m2": -0.44, "rough_electron_barriers_at_the_semiconductors_upper_and_lower_faces_from_the_field_in_its_middle_eV": [0.47, 1.02], "depth_of_the_deepest_atom_whose_bonding_differs_from_the_bulks_angstrom": 5.7, "k_mesh": [6, 4, 1], "largest_force_eV_per_angstrom": 0.048, "relaxation_settled": true, "thickest_mixed_layer_angstrom": 2.2, "contact_atoms": 41, "contact_atoms_over_3.6_angstrom_from_the_semiconductors": 25, "structure_from_the_learned_potential": {"lattice_angstrom": [[4.01, 4.01, 0.0], [-8.019, 4.01, 0.0], [1.606, -0.521, 38.356]], "species": ["Rh", "Rh", "Rh", "Rh", "Rh", "Rh", "La", "La", "Rh", "Rh", "La", "Ga", "As", "As", "As", "La", "Ga", "Ga", "Ga", "As", "As", "As", "Ga", "Ga", "Ga", "As", "As", "As", "Ga", "Ga", "Ga", "As", "As", "As", "Ga", "Ga", "Ga", "As", "As", "As", "Ga", "Ga", "Ga", "As", "As", "As", "Ga", "Ga", "Ga", "As", "As", "As", "Ga", "Ga", "Ga", "As", "As", "As", "La", "La", "La", "Rh", "Rh", "As", "Rh", "Rh", "Rh", "Rh", "Rh", "Rh", "La", "Rh", "La", "Rh", "La", "Rh", "Rh", "Rh", "Rh", "Rh", "Rh", "Rh", "La", "Rh", "La", "Rh", "La", "Rh"], "cartesian_positions_angstrom": [[-4.4, 7.417, -13.998], [-6.402, 5.308, -13.978], [-5.885, 2.727, -13.57], [-3.236, 2.15, -13.359], [-1.307, 4.202, -13.343], [-0.653, 1.786, -12.788], [-4.314, 4.974, -12.133], [1.623, 3.72, -11.813], [-7.194, 3.982, -11.57], [-2.19, 3.037, -11.053], [-1.005, 5.73, -10.646], [-0.351, 1.701, -10.154], [-3.673, 6.743, -9.527], [-3.485, 4.04, -9.289], [0.697, 3.69, -8.817], [-6.087, 4.979, -7.969], [2.952, 4.288, -7.935], [-0.598, 3.995, -6.771], [-3.054, 4.086, -6.833], [-4.016, 6.176, -5.834], [-0.029, 1.901, -5.67], [-3.996, 2.081, -5.685], [-2.005, 2.005, -4.253], [-2.005, 6.015, -4.253], [-6.015, 6.015, -4.253], [-2.005, 4.01, -2.835], [-6.015, 4.01, -2.835], [2.005, 4.01, -2.835], [0.0, 0.0, -1.418], [0.0, 4.01, -1.418], [-4.01, 4.01, -1.418], [0.0, 2.005, 0.0], [0.0, 6.015, 0.0], [-4.01, 6.015, 0.0], [-2.005, 6.015, 1.418], [2.005, 2.005, 1.418], [-2.005, 2.005, 1.418], [-6.015, 4.01, 2.835], [2.005, 4.01, 2.835], [-2.005, 4.01, 2.835], [0.0, 4.01, 4.253], [-4.01, 4.01, 4.253], [0.0, 0.0, 4.253], [-0.005, 6.018, 5.677], [-4.003, 6.012, 5.682], [-0.006, 2.003, 5.681], [-2.017, 2.005, 7.09], [-6.012, 6.011, 7.085], [-2.0, 6.026, 7.104], [1.989, 4.0, 8.513], [-1.977, 4.009, 8.514], [-6.049, 4.026, 8.538], [3.948, 4.061, 9.972], [-3.997, 4.031, 9.883], [0.017, 3.944, 9.971], [-3.893, 1.997, 11.306], [0.05, 1.988, 11.566], [-4.028, 6.036, 11.401], [-5.975, 3.954, 12.828], [-1.891, 3.936, 12.976], [1.978, 4.029, 13.341], [0.049, 5.981, 13.701], [-0.125, 2.102, 14.127], [-3.864, 5.823, 14.101], [-3.618, 7.762, 15.4], [-5.792, 5.605, 15.414], [-5.03, 2.992, 15.824], [-2.426, 2.378, 15.841], [-0.377, 4.414, 15.832], [0.0, 1.973, 16.698], [-3.255, 5.231, 17.123], [-6.327, 4.291, 17.684], [2.207, 3.779, 17.836], [-1.4, 3.384, 18.232], [-4.278, 2.245, 18.519], [0.269, 1.718, 19.323], [-3.331, 7.202, 19.838], [-5.22, 5.296, 19.845], [-2.67, 4.645, 20.165], [-0.07, 4.065, 20.463], [-2.079, 2.047, 20.46], [2.401, 3.567, 21.073], [-5.031, 3.02, 21.804], [-3.903, 5.93, 22.142], [0.508, 1.394, 22.399], [0.992, 5.011, 22.751], [-1.875, 3.869, 22.98], [2.612, 3.265, 23.75]]}, "structure_relaxed_in_r2scan": {"lattice_angstrom": [[4.01, 4.01, 0.0], [-8.019, 4.01, 0.0], [1.5, -0.524, 38.384]], "species": ["Rh", "Rh", "Rh", "Rh", "Rh", "Rh", "La", "La", "Rh", "Rh", "La", "Ga", "As", "As", "As", "La", "Ga", "Ga", "Ga", "As", "As", "As", "Ga", "Ga", "Ga", "As", "As", "As", "Ga", "Ga", "Ga", "As", "As", "As", "Ga", "Ga", "Ga", "As", "As", "As", "Ga", "Ga", "Ga", "As", "As", "As", "Ga", "Ga", "Ga", "As", "As", "As", "Ga", "Ga", "Ga", "As", "As", "As", "La", "La", "La", "Rh", "Rh", "As", "Rh", "Rh", "Rh", "Rh", "Rh", "Rh", "La", "Rh", "La", "Rh", "La", "Rh", "Rh", "Rh", "Rh", "Rh", "Rh", "Rh", "La", "Rh", "La", "Rh", "La", "Rh"], "cartesian_positions_angstrom": [[-4.35, 7.448, -14.008], [-6.375, 5.361, -13.967], [-5.845, 2.742, -13.565], [-3.207, 2.171, -13.388], [-1.168, 4.246, -13.376], [-0.67, 1.804, -12.768], [-4.247, 4.994, -12.155], [1.653, 3.691, -11.823], [-7.138, 4.032, -11.62], [-2.172, 3.118, -11.082], [-0.977, 5.785, -10.661], [-0.338, 1.747, -10.18], [-3.702, 6.774, -9.58], [-3.48, 4.104, -9.279], [0.651, 3.765, -8.86], [-6.096, 5.073, -8.0], [2.928, 4.366, -8.001], [-0.597, 3.973, -6.754], [-3.063, 4.104, -6.806], [-4.022, 6.188, -5.805], [-0.025, 1.868, -5.662], [-3.994, 2.076, -5.678], [-2.005, 2.005, -4.253], [-2.005, 6.015, -4.253], [-6.015, 6.015, -4.253], [-2.005, 4.01, -2.835], [-6.015, 4.01, -2.835], [2.005, 4.01, -2.835], [0.0, 0.0, -1.418], [0.0, 4.01, -1.418], [-4.01, 4.01, -1.418], [0.0, 2.005, 0.0], [0.0, 6.015, 0.0], [-4.01, 6.015, 0.0], [-2.005, 6.015, 1.418], [2.005, 2.005, 1.418], [-2.005, 2.005, 1.418], [-6.015, 4.01, 2.835], [2.005, 4.01, 2.835], [-2.005, 4.01, 2.835], [0.0, 4.01, 4.253], [-4.01, 4.01, 4.253], [0.0, 0.0, 4.253], [-0.004, 6.018, 5.669], [-3.998, 6.011, 5.674], [-0.002, 2.004, 5.676], [-2.016, 2.004, 7.082], [-6.005, 6.008, 7.076], [-1.996, 6.019, 7.097], [2.003, 3.998, 8.495], [-1.97, 4.003, 8.506], [-6.035, 4.022, 8.519], [3.969, 4.064, 9.954], [-3.992, 4.02, 9.878], [0.036, 3.931, 9.951], [-3.947, 1.988, 11.291], [0.073, 1.97, 11.548], [-4.053, 6.035, 11.391], [-5.949, 3.934, 12.831], [-1.879, 3.946, 12.903], [1.985, 4.017, 13.274], [0.108, 6.004, 13.706], [-0.156, 2.099, 14.15], [-3.825, 5.792, 14.127], [-3.639, 7.764, 15.38], [-5.788, 5.612, 15.382], [-4.989, 2.958, 15.86], [-2.4, 2.386, 15.82], [-0.392, 4.399, 15.824], [0.043, 1.958, 16.695], [-3.255, 5.235, 17.136], [-6.31, 4.278, 17.708], [2.168, 3.844, 17.728], [-1.395, 3.388, 18.232], [-4.298, 2.267, 18.573], [0.302, 1.698, 19.327], [-3.35, 7.207, 19.856], [-5.222, 5.336, 19.87], [-2.684, 4.651, 20.145], [-0.093, 4.008, 20.482], [-2.017, 2.074, 20.486], [2.384, 3.61, 21.107], [-5.059, 3.024, 21.854], [-3.915, 5.915, 22.13], [0.512, 1.437, 22.447], [0.923, 5.049, 22.758], [-1.933, 3.89, 23.003], [2.615, 3.305, 23.691]]}}], "notes_on_the_results": {"notes": ["in cells 1 and 2 the two interfaces together are rich in the semiconductor's anions, as the search could choose among a face's endings and add atoms; a real contact with fewer to draw on could have another barrier", "in all of its cells the two crystals have mixed, so the interface isn't abrupt: the barrier there is that of the mixed layer found, and not of the contact's own crystal and face, and the interface energy includes the heat of that reaction, as far as this thin cell and short search let it go", "the search could add or remove atoms at the chemical potentials given, as if from a reservoir, and the interface energy includes what that gained; had the two crystals been their only source, with pure elements left over, the same cells would give 0.39 J/m², or less if those elements reacted in turn", "the calculated gap is 0.2 to 0.4 eV narrower than the measured one"]}, "run_times": ["structure search with the learned potential PET-MAD, 2 runs (88 to 139 atoms): 571 to 1,196 s each on 16 vCPUs (AMD EPYC).", "r²SCAN relaxation in our DFT code, 2 runs (88 to 139 atoms): 242 to 327 s each on 16 vCPUs (AMD EPYC).", "r²SCAN single point in our DFT code (139 atoms): 1,042 s on 16 vCPUs (AMD EPYC).", "r²SCAN single point in our DFT code (88 atoms): 226 s on 16 vCPUs (Intel Xeon)."]}